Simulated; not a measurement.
{"formula": "KAlBr4", "space_group": "Pnna", "property": "band gap", "method": {"name": "HSE06, without phonons or spin–orbit coupling, but for the values that name the coupling", "program": "dft"}, "structure": {"cell": {"a": 7.622, "b": 10.12, "c": 10.104}, "sites": [["K", "4d", 0.1751, 0.25, 0.25], ["Al", "4c", 0.25, 0, 0.681], ["Br", "8e", 0.0112, 0.0458, 0.8156], ["Br", "8e", 0.1674, 0.6782, 0.9476]], "relaxed_in": "r²SCAN+rVV10", "starting_structure": "a guess, made by putting other elements into another crystal's structure, and relaxing or resizing it with learned potentials"}, "values": {"band_gap_eV": 5.42, "gap_type": "direct", "valence_top_at": "Γ", "conduction_bottom_at": "Γ", "least_direct_gap_eV": 5.42, "band_gap_with_spin_orbit_eV": 5.38}, "ground_state": {"method": "r²SCAN+rVV10", "program": "dft", "energy_above_hull_meV_per_atom": 0, "band_gap_eV": 4.81, "magnetic_order": "none"}, "notes_on_the_results": {"notes": ["The gap with spin–orbit coupling is HSE06's, less the 0.04 eV that the coupling takes from the gap in r²SCAN on this structure."], "on_the_method": {"known_error": "In our tests on ten ionic halides to which it gave 4 to 6 eV, HSE06 was 1.1 to 2.6 eV narrower than the measured band gap."}}, "run_times": {"this_property": ["HSE06 single point with band energies (24 atoms, 8 k-points, bands at 4 k-points): 14 s on 32 vCPUs (AMD EPYC).", "r²SCAN single point (24 atoms, 3×3×3 k-mesh): 11 s on 4 vCPUs (AMD EPYC).", "r²SCAN single point (24 atoms, 54 k-points): 8 s on 16 vCPUs (AMD EPYC).", "r²SCAN single point with band energies (24 atoms, 3×3×3 k-mesh, bands at 47 k-points): 15 s on 16 vCPUs (AMD EPYC).", "r²SCAN single point with band energies (24 atoms, 3×3×3 k-mesh, bands at 4 k-points): 37 s on 4 vCPUs (Intel Xeon).", "r²SCAN+SOC single point with band energies (24 atoms, 3×3×3 k-mesh, with a search for the band edges over many further k-points): 42 s on 16 vCPUs (Intel Xeon).", "Together these used 28 vCPU-minutes.", "Of these, the runs added for a study of the band edges with spin–orbit coupling (methods run: r²SCAN, r²SCAN+SOC) used 21 vCPU-minutes.", "A calculation may also rest on runs that weren't added for it."]}}